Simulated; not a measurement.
{"formula": "Ca2Ag5F12", "space_group": "P-1", "property": "magnetic ordering temperature, exchange couplings and magnons", "method": {"name": "r²SCAN fit to collinear orders' energies, with a classical Monte Carlo", "program": "The DFT code and UppASD 6.0.2", "known_error": "Our tests had too few crystals with such spins to give its error."}, "notes": ["These values belong to the calculated collinear order, which may well not be the real one, and another order would have others.", "The couplings are from the energies of collinear orders, with the relaxed crystal held. 34 runs were made, in cells of up to 76 atoms. The k-meshes have 20 to 36 points.", "The Curie–Weiss temperature is much rougher than an ordering temperature, and can have the wrong sign where couplings compete.", "With the same couplings, quantum spins S would have mean-field and Curie–Weiss temperatures (S + 1)/S times as large as these classical ones.", "An element's sites are numbered as they come in the structure.", "The remaining notes are on the crystal's structure and ground state.", "r²SCAN can choose the wrong magnetic order, or give one to a crystal that really has none."], "caution": "Some of these results are doubtful; see the notes after them.", "values": {"curie_temperature_K": null}, "structure": {"cell": {"a": 6.618, "b": 6.934, "c": 7.202, "alpha": 90.57, "beta": 113.52, "gamma": 114.32}, "sites": [["Ag", "1a", 0, 0, 0], ["Ag", "2i", 0.3271, 0.9497, 0.7374], ["Ag", "2i", 0.4389, 0.4347, 0.6868], ["Ca", "2i", 0.0426, 0.6093, 0.2542], ["F", "2i", 0.0597, 0.3425, 0.4608], ["F", "2i", 0.0976, 0.1278, 0.7669], ["F", "2i", 0.1807, 0.4297, 0.1061], ["F", "2i", 0.2619, 0.8816, 0.1085], ["F", "2i", 0.3655, 0.6344, 0.8408], ["F", "2i", 0.4668, 0.7481, 0.4714]], "relaxed_in": "r²SCAN", "starting_structure": "a calculated one from the Alexandria database"}, "ground_state": {"method": "r²SCAN", "program": "dft", "energy_above_hull_meV_per_atom": 67, "magnetic_order": "ferrimagnetic", "kind_of_order_is_decided_in_this_method": false}, "notes_on_the_results": {"notes": ["The fit is too poor for any of the figures below to be given as a value. Such a misfit comes from couplings of more than two spins, from orbitals that are filled differently in different orders, or from longer couplings than could be fitted.", "They are fitted to E = −Σ J e·e over pairs of unit vectors, so a positive J favours parallel spins. There are 7 couplings, out to 5.8 Å, which take in those of longer bonds. Of the couplings, 4 are too small to tell from none, and taken as none. The fit misses the energies by 0.58 meV per spin, where those energies span 7.0 meV per spin. The spins are Ag1 1.0 and Ag3 1.0 μB, by the orders' net moments. Divalent silver is like divalent copper, for which KCuF₃ came out over four times too warm, and it has hardly been tested here.", "The chief couplings in meV, each with the first atom's number of such neighbours and how their spins lie: Ag1–Ag3 +0.42 (2 at 4.56 Å, half opposed), −0.99 (2 at 4.80 Å, half opposed); Ag3–Ag3 −5.34 (1 at 5.81 Å, opposed).", "All of one atom's couplings add up to: Ag1 0.00, Ag3 +5.34 meV. In such a sum each counts as positive where it favours this order. In the model, parallel spins lie 3.9 meV per spin above this order, with the structure held.", "Cooled in UppASD, the model ends in a spiral or canted state, 0.94 meV per spin below this order. That gain is 34.6% of the cooled state's energy. In that state the Ag1–Ag3 pairs at 4.56 Å that are opposed in this order have a mean cosine of +1.00, and the Ag1–Ag3 pairs at 4.80 Å that are parallel in this order have a mean cosine of −1.00. The gain is under twice what the fit misses its own energies by, so it doesn't show which state is really lower.", "In a classical Monte Carlo (UppASD) the cooled state orders at 4.2 K, against 23 K in mean field. That state isn't the collinear order that was calculated. In one direction its order has next to no stiffness, since its layers or chains are hardly coupled or since couplings cancel, and a lone layer or chain of such spins never quite orders. So the Monte Carlo's figure is only an estimate: the temperature at which the order spreads across the finite sample that was simulated, or across one of its layers. Whether and where the real crystal orders would depend on its anisotropy and on quantum fluctuations, which are left out. The Curie–Weiss temperature is −17 K for these classical spins. In a ferrimagnet the Curie–Weiss temperature describes only the susceptibility far above the transition, and says little about the transition itself.", "The remaining notes are on the crystal's structure and ground state.", "The crystal's relaxation began in space group C2/m with 19 atoms in the primitive cell, and didn't keep that symmetry.", "Against the structure on which the magnetic orders were first compared, the lowest one's relaxation strains the crystal by up to 9.3% and shifts atoms by up to 1.44 Å.", "Without a U, the gap in r²SCAN of a compound with moments on an open d shell can be several times too narrow."]}, "run_times": {"this_property": ["r²SCAN single point, 34 runs (spin-polarised): from 24 s (38 atoms, 36 k-points) to 2.8 min (76 atoms, 3×3×3 k-mesh) on 16 vCPUs (AMD EPYC), summing to 45 min.", "UppASD, classical Heisenberg Monte Carlo temperature scan with the model's ground state (6 spins and 10 couplings per cell, supercells of some thousands of spins): 4.2 min on 16 vCPUs (AMD EPYC).", "Together these used 13 vCPU-hours."]}}